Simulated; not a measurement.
{"formula": "BeS", "space_group": "R3m", "property": "Seebeck coefficient against doping and temperature", "of": {"carriers": "electrons"}, "method": {"name": "Boltzmann equation at a constant relaxation time, on r²SCAN's bands with spin–orbit coupling", "program": "The DFT code and BoltzTraP2 26.3.1", "known_error": "In our only tests with gaps over 1 eV in r²SCAN, on three oxides and TiCoSb, whose gaps reach 2.2 eV, it fell short of all 14 measured coefficients, typically by a third."}, "notes": ["BoltzTraP2 interpolated the bands from 25 k-points that symmetry leaves distinct, and misses further points near the edges by about 13 meV.", "Each mass is that of one parabolic band with as many electrons and the same conductivity or Seebeck coefficient.", "While one sign of carrier conducts, the coefficient depends on how the relaxation time changes with energy, and not on its length. The second set of values has scattering in proportion to the density of states, which in doped crystals missed measurements by more, nearly always falling short, and sometimes had the wrong sign.", "Doping only moves the Fermi level in the static crystal's bands, which is crude at 10²¹ per cm³. Phonon drag and polarons are left out, and whether the crystal can be so doped or so heated isn't calculated.", "The remaining notes are on the crystal's structure and ground state.", "The gap in r²SCAN is typically 20 to 30% too narrow, by our tests."], "caution": "Some of these results are doubtful; see the notes after them.", "values": {"seebeck_coefficient_microvolt_per_K": null}, "structure": {"cell": {"a": 3.442, "c": 168.762}, "sites": [["Be", "3a", 0, 0, 0], ["Be", "3a", 0, 0, 0.0334], ["Be", "3a", 0, 0, 0.0668], ["Be", "3a", 0, 0, 0.1168], ["Be", "3a", 0, 0, 0.1668], ["Be", "3a", 0, 0, 0.2167], ["Be", "3a", 0, 0, 0.2667], ["Be", "3a", 0, 0, 0.3167], ["Be", "3a", 0, 0, 0.3834], ["Be", "3a", 0, 0, 0.4335], ["Be", "3a", 0, 0, 0.4834], ["Be", "3a", 0, 0, 0.5334], ["Be", "3a", 0, 0, 0.5834], ["Be", "3a", 0, 0, 0.6334], ["Be", "3a", 0, 0, 0.6834], ["Be", "3a", 0, 0, 0.7501], ["Be", "3a", 0, 0, 0.8001], ["Be", "3a", 0, 0, 0.8501], ["Be", "3a", 0, 0, 0.9001], ["Be", "3a", 0, 0, 0.95], ["S", "3a", 0, 0, 0.0125], ["S", "3a", 0, 0, 0.0459], ["S", "3a", 0, 0, 0.0793], ["S", "3a", 0, 0, 0.1293], ["S", "3a", 0, 0, 0.1793], ["S", "3a", 0, 0, 0.2292], ["S", "3a", 0, 0, 0.2792], ["S", "3a", 0, 0, 0.3292], ["S", "3a", 0, 0, 0.396], ["S", "3a", 0, 0, 0.446], ["S", "3a", 0, 0, 0.4959], ["S", "3a", 0, 0, 0.5459], ["S", "3a", 0, 0, 0.5959], ["S", "3a", 0, 0, 0.6458], ["S", "3a", 0, 0, 0.6959], ["S", "3a", 0, 0, 0.7626], ["S", "3a", 0, 0, 0.8126], ["S", "3a", 0, 0, 0.8626], ["S", "3a", 0, 0, 0.9125], ["S", "3a", 0, 0, 0.9625]], "relaxed_in": "r²SCAN", "starting_structure": "a guess, made by putting other elements into another crystal's structure, and relaxing or resizing it with learned potentials"}, "ground_state": {"method": "r²SCAN", "program": "dft", "energy_above_hull_meV_per_atom": 0, "magnetic_order": "none"}, "notes_on_the_results": {"notes": ["The interpolation misses further points near the edges by about 13 meV, which is more than our check allows. So the figures are only a guide, and aren't counted as this crystal's values.", "The bands have a gap of 3.57 eV, against a gap of 3.60 eV without spin–orbit coupling.", "Within 0.3 eV of their bottom, the conduction bands have minima at the zone-boundary point k = (0, 0.5, 1) (3 valleys), at the zone-boundary point k = (0.5, 0, 0.5) (3 valleys, 0.09 eV higher) and at the zone-boundary point k = (0, 0.5, 1) (3 valleys, 0.23 eV higher). Here k is in the reciprocal axes of the conventional cell. Valleys with a barrier of under 15 meV between them count as one.", "The values without an axis are for grains of all orientations side by side. It can conduct under 5% as well along c as it does at best, so the coefficient there is of little use.", "The highest power factor is sought among the dopings of 10¹⁷ to 10²¹ per cm³ that give the coefficient the carriers' own sign, and leave the Fermi level within 0.5 eV of the gap. At 300 K its coefficient is under 100 μV/K in size, so the carriers' own conduction of heat would leave a poor thermoelectric."]}, "run_times": {"this_property": ["r²SCAN+SOC single point with band energies, 2 runs (40 atoms, 49 k-points): 45 s (bands at 16 k-points) and 66 s (bands at 49 k-points) on 16 vCPUs.", "BoltzTraP2, band interpolation and Boltzmann transport (40 atoms, 106 bands, 25 irreducible k-points): 9 s on 4 vCPUs (AMD EPYC).", "BoltzTraP2, band interpolation and search for valleys (40 atoms, 106 bands, 25 irreducible k-points): 16 s on 4 vCPUs (AMD EPYC).", "Together these used 31 vCPU-minutes."]}}